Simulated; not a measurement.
{"formula": "Zr4TiGa3", "space_group": "Pmm2", "property": "electric field gradients and quadrupole couplings", "method": {"name": "r²SCAN", "program": "dft", "known_error": "In our tests on 74 crystals, 83 quadrupole couplings of various elements lay typically 10% from the measured ones, and within 25% four times in five, though small ones can be far off."}, "notes": ["The gradients are for atoms at rest. Vzz is the tensor's principal value of largest size. A coupling is the size of eQVzz/h, for the isotope's tabulated quadrupole moment Q (Stone, IAEA, INDC(NDS)-0833, 2021). A site's number counts its element's sites in the structure's order."], "caution": "Some of these results are doubtful; see the notes after them.", "structure": {"cell": {"a": 3.757, "b": 3.973, "c": 10.513}, "sites": [["Zr", "1a", 0, 0, 0], ["Zr", "1b", 0, 0.5, 0.2942], ["Zr", "1c", 0.5, 0, 0.4924], ["Zr", "1d", 0.5, 0.5, 0.7992], ["Ti", "1a", 0, 0, 0.7188], ["Ga", "1b", 0, 0.5, 0.5635], ["Ga", "1c", 0.5, 0, 0.2244], ["Ga", "1d", 0.5, 0.5, 0.0743]], "relaxed_in": "r²SCAN", "starting_structure": "a calculated one from the Alexandria database"}, "values": {"sites": {"Zr1": {"Vzz_1e21_V_per_m2": -2.17, "asymmetry": 0.51, "isotope": "91Zr", "quadrupole_coupling_size_MHz": 9.24, "highest_NQR_line_MHz": 2.65}, "Zr2": {"Vzz_1e21_V_per_m2": -2.17, "asymmetry": 0.98, "isotope": "91Zr", "quadrupole_coupling_size_MHz": 9.22, "highest_NQR_line_MHz": 2.44}, "Zr3": {"Vzz_1e21_V_per_m2": 2.43, "asymmetry": 0.04, "isotope": "91Zr", "quadrupole_coupling_size_MHz": 10.3, "highest_NQR_line_MHz": 3.1}, "Zr4": {"Vzz_1e21_V_per_m2": 3.41, "asymmetry": 0.26, "isotope": "91Zr", "quadrupole_coupling_size_MHz": 14.5, "highest_NQR_line_MHz": 4.3}, "Ti": {"Vzz_1e21_V_per_m2": -2.67, "asymmetry": 0.63, "isotope": "49Ti", "quadrupole_coupling_size_MHz": 15.9, "highest_NQR_line_MHz": 3.27}, "Ga1": {"Vzz_1e21_V_per_m2": 6.43, "asymmetry": 0.35, "Vzz_axis": "along a", "isotope": "69Ga", "quadrupole_coupling_size_MHz": 26.6, "highest_NQR_line_MHz": 13.6}, "Ga2": {"Vzz_1e21_V_per_m2": 1.04, "asymmetry": 0.67, "Vzz_axis": "along b", "isotope": "69Ga", "quadrupole_coupling_size_MHz": 4.29, "highest_NQR_line_MHz": 2.3}, "Ga3": {"Vzz_1e21_V_per_m2": 1.9, "asymmetry": 0.54, "Vzz_axis": "along b", "isotope": "69Ga", "quadrupole_coupling_size_MHz": 7.84, "highest_NQR_line_MHz": 4.11}}}, "ground_state": {"method": "r²SCAN", "program": "dft", "energy_above_hull_meV_per_atom": 112, "magnetic_order": "none"}, "notes_on_the_results": {"notes": ["By Löwdin's projections, Ga1's p orbital along the axis of Vzz holds 0.83 electrons, and the two across it 0.96 each on average; Ga2's p orbital along the axis of Vzz holds 0.79 electrons, and the two across it 0.88 each on average; Ga3's p orbital along the axis of Vzz holds 0.79 electrons, and the two across it 0.89 each on average. These counts move charge from anions to cations, so they compare only between sites with like neighbours, and to about 0.03 electron. In our tests an imbalance of under 0.2 electron followed the gradient poorly.", "At Zr1, Zr2, Zr3, Zr4 and Ti, a coarser mesh of k-points may change the gradient by up to a quarter, or by 0.04 × 10²¹ V/m² where it is small.", "Where the asymmetry is near 1, Vzz's sign and axis say little."]}, "run_times": {"this_property": ["r²SCAN single point with electric field gradients, 2 runs (8 atoms): 33 s (2,652 k-points) and 52 s (1,152 k-points) on 16 vCPUs.", "r²SCAN single point (8 atoms, 616 k-points): 59 s on 4 vCPUs (Intel Xeon).", "Together these used 27 vCPU-minutes."]}}